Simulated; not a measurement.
{"formula": "Sr5Ge2N6", "space_group": "C2/c", "property": "phonon spectrum", "method": {"name": "harmonic phonons by finite displacements in r²SCAN", "program": "The DFT code for the forces and phonopy 4.13 for the interpolation, with our own scripts for the force constants and sums", "known_error": "In our tests of r²SCAN on insulators without moments, the highest optical frequency at Γ, without any longitudinal shift, was typically 1.3% from the measured one (91 crystals) and the entropy at 298 K 1.2% (62), with nine in ten within about 6 and 4%, but one soft polar mode was 30% too low."}, "notes": ["The force constants are from frozen waves at 6 distinct wavevectors, on a superlattice that is at least 12 Å across.", "The LO–TO splitting is from Born charges and ε∞ found by perturbation theory with r²SCAN.", "The optical frequencies at Γ are without the shift of the longitudinal modes.", "The sums over the modes are given whether or not the crystal survives to each temperature, and leave out anharmonicity and thermal expansion.", "An instability between the calculated wavevectors could be missed, as could a weak one to a uniform strain.", "The Debye temperature is that of a Debye spectrum with the same mean frequency, and can lie far from the usual one, which rests on the sound waves.", "The dispersion's lines are in the reciprocal axes of the conventional cell, and run from Γ up to the wave that doubles the primitive cell. A point with * is interpolated, which is least sure for the lowest branches, and can make a real mode imaginary. At ζ = 0 the longitudinal modes have their shift for that direction.", "Wavevectors q are in the reciprocal axes of the conventional cell.", "The remaining notes are on the crystal's structure and ground state.", "The gap in r²SCAN is typically 20 to 30% too narrow, by our tests."], "values": {"has_imaginary_modes": false, "highest_frequency_cm-1": 755, "optical_frequencies_at_gamma_cm-1": [42, 47, 52, 63, 66, 67, 69, 81, 91, 101, 104, 105, 108, 112, 122, 125, 130, 133, 136, 139, 143, 151, 160, 163, 165, 171, 172, 175, 178, 184, 188, 201, 206, 208, 217, 220, 223, 224, 227, 263, 264, 292, 300, 320, 321, 334, 336, 339, 348, 349, 349, 362, 362, 373, 388, 392, 405, 419, 443, 465, 465, 502, 502, 565, 586, 590, 629, 638, 644, 654, 656, 700, 718, 718, 720], "highest_longitudinal_frequency_at_gamma_cm-1": 755, "frequencies_at_zone_boundary_cm-1": {"q = (0, 0, 1/2)": [31, 31, 35, 35, 53, 53, 63, 63, 80, 80, 82, 82, 90, 90, 105, 105, 120, 120, 134, 134, 136, 136, 140, 140, 148, 148, 158, 158, 175, 175, 180, 180, 195, 195, 201, 201, 217, 217, 221, 221, 231, 231, 264, 264, 297, 297, 320, 320, 335, 335, 342, 342, 355, 355, 366, 366, 390, 390, 409, 409, 438, 438, 466, 466, 502, 502, 588, 588, 629, 629, 645, 645, 655, 655, 717, 717, 719, 719], "q = (1/2, 1/2, 1/2)": [32, 51, 54, 58, 65, 70, 79, 82, 83, 87, 89, 97, 98, 108, 111, 116, 116, 123, 127, 133, 136, 138, 141, 145, 147, 154, 155, 162, 163, 171, 173, 177, 177, 190, 194, 200, 209, 214, 218, 218, 221, 230, 243, 247, 289, 295, 304, 313, 319, 325, 331, 340, 361, 366, 367, 382, 387, 404, 407, 414, 423, 426, 482, 492, 514, 521, 566, 570, 592, 596, 644, 647, 672, 676, 704, 713, 716, 736], "q = (1/2, 1/2, 0)": [33, 54, 57, 58, 68, 68, 78, 82, 84, 88, 90, 92, 101, 103, 116, 116, 120, 124, 127, 130, 136, 140, 142, 144, 147, 147, 152, 153, 161, 166, 183, 185, 185, 189, 193, 197, 206, 211, 217, 219, 227, 230, 244, 245, 290, 292, 307, 314, 314, 326, 334, 337, 359, 362, 372, 380, 399, 402, 407, 408, 424, 426, 482, 490, 516, 524, 564, 566, 593, 598, 644, 646, 671, 676, 705, 710, 718, 736], "q = (1, 0, 0)": [36, 46, 49, 56, 64, 73, 73, 84, 87, 102, 103, 106, 107, 108, 108, 109, 118, 118, 125, 136, 137, 151, 152, 155, 156, 160, 160, 165, 169, 172, 176, 178, 185, 186, 192, 194, 203, 210, 213, 218, 221, 226, 226, 231, 285, 297, 314, 320, 323, 326, 333, 338, 341, 352, 368, 372, 376, 399, 405, 410, 442, 442, 474, 480, 498, 503, 551, 564, 591, 601, 642, 644, 683, 687, 716, 720, 734, 740], "q = (1, 0, 1/2)": [46, 46, 51, 51, 71, 71, 75, 75, 100, 100, 100, 100, 107, 107, 112, 112, 121, 121, 125, 125, 140, 140, 148, 148, 163, 163, 165, 165, 171, 171, 175, 175, 189, 189, 196, 196, 205, 205, 216, 216, 225, 225, 226, 226, 291, 291, 317, 317, 327, 327, 333, 333, 346, 346, 374, 374, 384, 384, 409, 409, 442, 442, 477, 477, 501, 501, 557, 557, 596, 596, 643, 643, 685, 685, 718, 718, 737, 737]}, "dispersion_cm-1": {"(ζ, 0, 0)": {"ζ = 0": [0, 0, 0, 42, 52, 53, 65, 66, 67, 81, 91, 97, 101, 104, 105, 108, 112, 122, 125, 130, 136, 138, 139, 143, 152, 159, 163, 165, 172, 175, 178, 184, 188, 200, 204, 206, 208, 217, 220, 224, 226, 227, 263, 270, 292, 300, 320, 321, 335, 336, 339, 349, 349, 350, 362, 362, 374, 388, 405, 419, 430, 443, 465, 468, 502, 502, 565, 586, 590, 629, 644, 654, 656, 666, 718, 718, 720, 756], "ζ = 1/2*": [34, 36, 46, 54, 69, 73, 73, 77, 80, 84, 94, 94, 102, 102, 110, 111, 116, 119, 131, 137, 140, 140, 146, 148, 153, 157, 159, 160, 169, 170, 171, 177, 182, 193, 197, 202, 213, 214, 221, 221, 225, 226, 244, 256, 287, 297, 318, 319, 332, 334, 335, 341, 341, 355, 365, 370, 378, 384, 406, 415, 434, 444, 469, 474, 502, 503, 557, 582, 589, 596, 642, 647, 677, 691, 706, 720, 731, 749], "ζ = 1": [36, 46, 49, 56, 64, 73, 73, 84, 87, 102, 103, 106, 107, 108, 108, 109, 118, 118, 125, 136, 137, 151, 152, 155, 156, 160, 160, 165, 169, 172, 176, 178, 185, 186, 192, 194, 203, 210, 213, 218, 221, 226, 226, 231, 285, 297, 314, 320, 323, 326, 333, 338, 341, 352, 368, 372, 376, 399, 405, 410, 442, 442, 474, 480, 498, 503, 551, 564, 591, 601, 642, 644, 683, 687, 716, 720, 734, 740]}, "(0, ζ, 0)": {"ζ = 0": [0, 0, 0, 47, 47, 53, 63, 66, 67, 69, 81, 96, 101, 105, 106, 108, 114, 122, 125, 130, 133, 136, 139, 143, 151, 159, 165, 166, 171, 172, 178, 181, 188, 189, 201, 206, 217, 220, 223, 224, 227, 227, 263, 264, 292, 300, 320, 321, 334, 336, 339, 348, 349, 349, 362, 373, 388, 392, 395, 408, 419, 443, 465, 502, 502, 553, 565, 586, 590, 631, 638, 644, 654, 656, 700, 718, 720, 727], "ζ = 1/2*": [36, 46, 48, 52, 57, 69, 74, 80, 91, 91, 96, 100, 100, 105, 110, 113, 116, 120, 122, 131, 134, 137, 139, 140, 147, 150, 151, 164, 171, 178, 180, 184, 189, 190, 191, 192, 208, 211, 217, 217, 227, 227, 242, 248, 289, 295, 306, 316, 316, 324, 333, 339, 352, 365, 366, 384, 387, 406, 408, 420, 422, 423, 483, 485, 514, 539, 563, 566, 592, 608, 640, 642, 665, 672, 704, 712, 725, 731], "ζ = 1": [36, 46, 49, 56, 64, 73, 73, 84, 87, 102, 103, 106, 107, 108, 108, 109, 118, 118, 125, 136, 137, 151, 152, 155, 156, 160, 160, 165, 169, 172, 176, 178, 185, 186, 192, 194, 203, 210, 213, 218, 221, 226, 226, 231, 285, 297, 314, 320, 323, 326, 333, 338, 341, 352, 368, 372, 376, 399, 405, 410, 442, 442, 474, 480, 498, 503, 551, 564, 591, 601, 642, 644, 683, 687, 716, 720, 734, 740]}, "(0, 0, ζ)": {"ζ = 0": [0, 0, 0, 42, 48, 53, 66, 67, 69, 78, 81, 91, 101, 104, 105, 108, 112, 122, 125, 132, 135, 136, 139, 143, 154, 159, 163, 165, 172, 172, 175, 178, 184, 188, 204, 206, 208, 217, 220, 224, 227, 244, 263, 264, 292, 300, 320, 321, 334, 336, 339, 349, 349, 362, 362, 366, 388, 390, 405, 419, 426, 443, 465, 467, 502, 502, 586, 590, 629, 629, 644, 646, 654, 656, 717, 718, 718, 720], "ζ = 1/4*": [18, 18, 34, 41, 44, 52, 61, 67, 76, 79, 81, 86, 94, 103, 105, 106, 116, 123, 126, 133, 135, 135, 139, 143, 151, 153, 158, 162, 172, 177, 178, 178, 189, 192, 202, 203, 211, 218, 220, 223, 228, 240, 263, 264, 294, 300, 320, 321, 335, 336, 340, 346, 352, 359, 363, 366, 389, 390, 406, 414, 432, 442, 465, 466, 502, 502, 587, 590, 629, 629, 644, 646, 655, 656, 717, 717, 718, 720], "ζ = 1/2": [31, 31, 35, 35, 53, 53, 63, 63, 80, 80, 82, 82, 90, 90, 105, 105, 120, 120, 134, 134, 136, 136, 140, 140, 148, 148, 158, 158, 175, 175, 180, 180, 195, 195, 201, 201, 217, 217, 221, 221, 231, 231, 264, 264, 297, 297, 320, 320, 335, 335, 342, 342, 355, 355, 366, 366, 390, 390, 409, 409, 438, 438, 466, 466, 502, 502, 588, 588, 629, 629, 645, 645, 655, 655, 717, 717, 719, 719]}}, "density_of_states": {"bin_width_cm-1": 40, "percent_of_modes": [2, 9, 11, 13, 11, 9, 2, 6, 7, 5, 5, 2, 3, 1, 4, 1, 4, 4, 2]}, "mean_frequency_cm-1": 288, "mean_frequency_by_element_cm-1": {"Sr": 130, "Ge": 261, "N": 430}, "debye_temperature_of_the_mean_frequency_K": 553, "widest_gap_cm-1": 18, "branch_groups": [{"branches": 44, "range_cm-1": [0, 270], "kinetic_energy_percent": {"Sr": 67, "Ge": 17, "N": 16}}, {"branches": 18, "range_cm-1": [285, 447], "kinetic_energy_percent": {"N": 80, "Ge": 17}}, {"branches": 8, "range_cm-1": [465, 631], "kinetic_energy_percent": {"N": 89, "Ge": 10}}, {"branches": 4, "range_cm-1": [638, 692], "kinetic_energy_percent": {"N": 91}}, {"branches": 4, "range_cm-1": [700, 755], "kinetic_energy_percent": {"N": 93}}], "zero_point_energy_meV_per_atom": 53.6, "vibrational_free_energy_meV_per_atom": {"50 K": 53, "100 K": 50, "200 K": 36, "298 K": 14, "600 K": -94, "1000 K": -293}, "vibrational_entropy_J_per_K_mol_atoms": {"50 K": 2.8, "100 K": 8.3, "200 K": 18.2, "298 K": 25.8, "600 K": 41.4, "1000 K": 53.7}, "isochoric_heat_capacity_J_per_K_mol_atoms": {"50 K": 5.1, "100 K": 11.0, "200 K": 17.5, "298 K": 20.6, "600 K": 23.6, "1000 K": 24.4}, "isochoric_specific_heat_at_298_K_J_per_g_K": 0.4, "mean_on_site_force_constant_N_per_m": {"Sr": 108, "Ge": 397, "N": 179}, "rms_displacement_along_one_axis_at_298_K_Å": {"Sr": 0.108, "Ge": 0.075, "N": 0.101}, "rms_displacement_along_one_axis_at_0_K_Å": {"Sr": 0.044, "Ge": 0.036, "N": 0.061}, "rms_displacement_by_axis_at_298_K_Å": {"Sr": {"a": 0.112, "b": 0.105, "c": 0.103}, "Ge": {"a": 0.07, "b": 0.082, "c": 0.071}, "N": {"a": 0.107, "b": 0.103, "c": 0.089}}}, "structure": {"cell": {"a": 10.381, "b": 6.556, "c": 13.561, "beta": 100.17}, "sites": [["Sr", "4e", 0, 0.1215, 0.25], ["Sr", "8f", 0.0581, 0.2344, 0.9968], ["Sr", "8f", 0.1553, 0.4122, 0.7155], ["Ge", "8f", 0.223, 0.3746, 0.4239], ["N", "8f", 0.0564, 0.4613, 0.373], ["N", "8f", 0.1484, 0.0435, 0.6483], ["N", "8f", 0.2169, 0.0744, 0.4364]], "relaxed_in": "r²SCAN", "starting_structure": "a calculated one from the Materials Project"}, "ground_state": {"method": "r²SCAN", "program": "dft", "energy_above_hull_meV_per_atom": 0, "magnetic_order": "none"}, "notes_on_the_results": {"notes": ["The zone's boundary is listed only where a wave doubles the cell. The softest mode there has 82% of its kinetic energy on Sr and 11% on Ge. Sr moves furthest."]}, "run_times": {"this_property": ["r²SCAN single point, 179 runs: from 17 s (26 atoms, 64 k-points) to 58 s (52 atoms, 32 k-points) on 16 vCPUs (AMD EPYC), summing to 2.2 h.", "r²SCAN DFPT permittivity and Born charges with their ground state (26 atoms, 32 k-points, further k-points of its own for the field's response): 73 s on 16 vCPUs (AMD EPYC).", "phonopy, phonon spectrum and thermal properties from given force constants (26 atoms): 17 s on 4 vCPUs (Intel Xeon).", "phonopy, phonon density of states from given force constants (26 atoms): 5 s on 4 vCPUs (Intel Xeon).", "phonopy, phonon dispersion from given force constants (26 atoms): 2 s on 4 vCPUs (Intel Xeon).", "Together these used 35 vCPU-hours."]}}